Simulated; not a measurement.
{"property": "hyperfine couplings of a paramagnetic defect, as ESR and ENDOR would see them", "host": "α-Al₂O₃", "formula": "Al2O3", "defect": "Hf on a site of Al next to Si on a site of Al", "symbol": "Hf_Al–Si_Al", "charge": -1, "spin_S": "1/2", "method": "Every coupling is calculated by DFT, and not measured, in the plane-wave PAW program VASP 6.6.1 (a patched build), with the tensors as in Szász, Hornos, Marsman and Gali (Phys. Rev. B 88, 075202). Each is under its method's name: the screened hybrid HSE06; DD-PBE0, an unscreened hybrid with a share of 1/ε∞ = 0.322 of exact exchange (with ε∞ from r²SCAN in our DFT code); the meta-GGA r²SCAN; or the GGA PBEsol. With less exact exchange a trapped carrier tends to spread further. The cell has 190 sites, on r²SCAN's lattice from our DFT code, with the Γ point alone, a cutoff of 400 eV and the PAW files Al_GW, Hf_sv, O and Si_GW. The starting structure and the spin came from an earlier search over sites, shapes and spins, in r²SCAN and HSE06 in our DFT code. HSE06 relaxed it at that spin, aiming at forces under 0.05 eV/Å. Each method was then made self-consistent at that one structure and spin, from HSE06's orbitals. The contact term includes VASP's perturbative term for the core's polarisation at O, which VASP finds with a GGA's potential in every method. It leaves out the frozen core's polarisation at Al, Hf and Si. No quadrupole coupling is given for Hf, as the field gradient there depends too much on the PAW file or on spin–orbit coupling. The calculation is scalar-relativistic, with no spin–orbit coupling, and so has no g shift and no orbital term. It has no vibrations either. Nuclear spins, moments and abundances are from EasySpin's table, after Stone (IAEA INDC(NDS)-0658 and 0650).", "lab_check": "For nuclei other than transition-metal guests' own, the method passed its check against 73 measured couplings of 45 centres: HSE06's median error in a coupling's size was 7%, with 65 within 30%. DD-PBE0's was 7%, r²SCAN's 10% and PBEsol's 19%. HSE06's median error in 16 measured quadrupole couplings' sizes was 8%, and 58 of 71 centres had the point group of their source's model. Signs weren't checked, and many of the measured values were read from abstracts or from others' tables. Another 8 measured centres have no finished calculation.", "known_error": "In tests in HSE06 on a few centres, the largest coupling of the atom with the most spin changed by up to 7% in a cell twice as large (5 centres, in SiC, AlN, Si₃N₄ and HfO₂), by up to 3% with a higher cutoff and finer grids (9 centres), and by under 1% when relaxed further (10). In the first two of those tests, weaker couplings changed by up to 11% and 6%. All of those were at the Γ point. For five more centres in smaller cells of InGaZnO₄, In₂O₃ and ZnO, three of them at a mean-value point, the higher cutoff and finer grids changed none by over 4%. In narrower gaps the spin reaches further, and the errors are larger: for Se⁺ in Si, in PBEsol, 512 sites on a mesh changed the nearest Si's coupling by about 20%, and a weaker one by over a factor of two. Each PAW file was tested on a few small radicals or free ions, against all-electron X2C in PySCF in the same functional, with the coupling's operator by our own code. Each isotope below has VASP's error in a for the worst test with s-like spin, and for the worst with pure p or d spin, whose a comes from polarisation alone, where there was such a test. Those errors are percentages of the all-electron HSE06 value, and a positive one lies on the side away from zero. With p or d spin, much of r²SCAN's and PBEsol's difference from HSE06 in a is this error in the core's treatment, so b and the atoms' spins compare the functionals more fairly. The field gradients weren't tested in that way. Quadrupole couplings of B, Zn, Ga, Ge and In may be somewhat off. Searching 61 defects again, with three times the random moves, found a lower state at 7 of their 183 stable charges (4%).", "definitions": "Couplings are for H = S·A·I, with the state's whole spin S, and include the sign of the isotope's magnetic moment. The isotropic part a is the contact term. The axial part b is half of the dipolar principal value of largest size, so an axial tensor has a + 2b along its axis and a − b across it. At g = 2, 28.0 MHz splits a line by 1 mT. Vzz is the electric field gradient's principal value of largest size, and η is |Vxx − Vyy|/|Vzz|. In the methods other than HSE06, b and Vzz are from the principal values whose axes lie nearest to HSE06's. An atom's spin is the net spin, in electrons, of all the space that is nearer to it than to any other atom, so a vacancy's is shared among its neighbours. The parts by angular momentum are those within its PAW sphere, which misses much of a diffuse orbital and can take in some of a neighbour's. Places are in Å from the defect's middle. They and the axes are in the Cartesian frame of the primitive cell below. A small v is a vacancy.", "notes": ["In the search this charge was never the lowest, at any Fermi level in the gap, so it would be seen only out of equilibrium, as after light or irradiation.", "The quadrupole coupling of Al may be somewhat too small, through its PAW file."], "structure_in_HSE06": {"in_words": "One Si lies 0.54 Å from a 6-fold site of Al, with 3 O at 1.87 Å. One Hf lies 0.53 Å from a 6-fold site of Al, with 6 O at 1.99 to 2.22 Å. Those two atoms are 2.66 Å apart.", "atoms_as_element_x_y_z_spin": ["Si 0.00 0.00 1.33 0.48", "Hf 0.00 0.00 -1.33 0.04", "O -1.03 -1.53 1.64 0.09", "O 1.84 -0.13 1.64 0.09", "O -0.81 1.66 1.64 0.09", "O -1.86 -0.02 -0.65 0.00", "O 0.95 -1.60 -0.65 0.00", "O 0.91 1.63 -0.65 0.00", "O -1.00 1.44 -2.69 0.00", "O -0.75 -1.59 -2.69 0.00", "O 1.75 0.15 -2.69 0.00"]}, "spin_on_all_atoms_by_element": {"HSE06": {"Al": 0.04, "Hf": 0.04, "O": 0.43, "Si": 0.48}, "DD-PBE0": {"Al": 0.04, "Hf": 0.04, "O": 0.43, "Si": 0.49}, "r²SCAN": {"Al": 0.04, "Hf": 0.04, "O": 0.43, "Si": 0.49}, "PBEsol": {"Al": 0.06, "Hf": 0.05, "O": 0.44, "Si": 0.44}}, "isotopes": {"²⁹Si": {"I": "1/2", "γ/2π_MHz/T": -8.465, "natural_abundance_percent": 4.6832, "tests_on_radicals": {"with s-like spin": {"all_electron_a_in_HSE06_MHz": -416, "VASP's_error_percent": {"HSE06": 1, "r²SCAN": -5, "PBEsol": 2}}, "with pure p spin": {"all_electron_a_in_HSE06_MHz": -145, "VASP's_error_percent": {"HSE06": 3, "r²SCAN": -15, "PBEsol": 8}}, "VASP's_error_in_b_in_HSE06_percent": -1}}, "¹⁷⁷Hf": {"I": "7/2", "γ/2π_MHz/T": 1.728, "Q_barn": 3.37, "natural_abundance_percent": 18.6, "tests_on_radicals": {"with pure d spin": "none", "with s-like spin": {"all_electron_a_in_HSE06_MHz": 511, "VASP's_error_percent": {"HSE06": 10, "r²SCAN": 10, "PBEsol": 12}}, "VASP's_error_in_b_in_HSE06_percent": -7}}, "¹⁷O": {"I": "5/2", "γ/2π_MHz/T": -5.774, "Q_barn": -0.0256, "natural_abundance_percent": 0.038, "tests_on_radicals": {"with s-like spin": {"all_electron_a_in_HSE06_MHz": -275, "VASP's_error_percent": {"HSE06": 3, "r²SCAN": 15, "PBEsol": 6}}, "with pure p spin": {"all_electron_a_in_HSE06_MHz": -58.8, "VASP's_error_percent": {"HSE06": 5, "r²SCAN": 69, "PBEsol": 19}}, "VASP's_error_in_b_in_HSE06_percent": 2}}, "²⁷Al": {"I": "5/2", "γ/2π_MHz/T": 11.103, "Q_barn": 0.1466, "natural_abundance_percent": 100.0, "tests_on_radicals": {"with s-like spin": {"all_electron_a_in_HSE06_MHz": 640, "VASP's_error_percent": {"HSE06": -1, "r²SCAN": -5, "PBEsol": 0}}, "with pure p spin": {"all_electron_a_in_HSE06_MHz": -118, "VASP's_error_percent": {"HSE06": 4, "r²SCAN": 11, "PBEsol": -4}}, "VASP's_error_in_b_in_HSE06_percent": 0}}}, "about_the_shells": "No symmetry was imposed on the runs. The approximate point group has those of the crystal's operations that keep the nearby atoms within 0.07 Å (0.2 Å in a flexible network, if its bonds match), and the main spins and their couplings within 15%, in HSE06 or on a mesh if one was run. Spins and tensors are averaged over it, since the supercell and its k-point often have less symmetry than the defect. Where they split like nuclei by more than that, the group found is too low. A shell is the nuclei of one element that lie about as far from the defect's middle and whose principal values match within about 5% of the largest, by symmetry or by chance. Its values are their mean, and its place, neighbours and axis are those of one of them. Only the defect's own atoms, those with the most spin and the most strongly coupled are given, and none that lies nearly as close to the defect's image in the next cell. The values are for one frozen structure, whose spin can be gathered on fewer atoms than ESR finds. A real centre that hops or tunnels between like distortions shows their average, and one on another of the host's sites may differ.", "approximate_point_group": "C3", "shells": [{"nucleus": "²⁹Si", "count": 1, "role": "the defect's own and the one with the most spin in HSE06", "place_Å": "0.00 0.00 1.33", "neighbours": "3 O at 1.87 Å", "spin_on_each_atom": {"HSE06": 0.484, "DD-PBE0": 0.49, "r²SCAN": 0.487, "PBEsol": 0.444}, "spin_in_its_sphere_in_HSE06": {"s": 0.095, "p": 0.159, "d": 0.014}, "isotropic_a_MHz": {"HSE06": -889, "DD-PBE0": -921, "r²SCAN": -912, "PBEsol": -743}, "axial_b_MHz": {"HSE06": -59.6, "DD-PBE0": -60.2, "r²SCAN": -59.4, "PBEsol": -55.8}, "principal_values_in_HSE06_MHz": [-1008, -829, -829], "axis_of_b_in_HSE06": "0.00 0.00 1.00"}, {"nucleus": "¹⁷⁷Hf", "count": 1, "role": "the defect's own", "place_Å": "0.00 0.00 -1.33", "from_the_nearest_atom_with_the_most_spin_Å": 2.66, "neighbours": "6 O at 1.99 to 2.22 Å", "spin_on_each_atom": {"HSE06": 0.044, "DD-PBE0": 0.042, "r²SCAN": 0.042, "PBEsol": 0.051}, "spin_in_its_sphere_in_HSE06": {"s": 0.001, "p": 0.001, "d": 0.038}, "isotropic_a_MHz": {"HSE06": 28.6, "DD-PBE0": 28.3, "r²SCAN": 25.4, "PBEsol": 27.7}, "axial_b_MHz": {"HSE06": 1.64, "DD-PBE0": 1.53, "r²SCAN": 1.32, "PBEsol": 2.31}, "principal_values_in_HSE06_MHz": [31.9, 27.0, 27.0], "axis_of_b_in_HSE06": "0.00 0.00 1.00"}, {"nucleus": "¹⁷O", "count": 3, "place_Å": "-0.81 1.66 1.64", "from_the_nearest_atom_with_the_most_spin_Å": 1.87, "neighbours": "3 Al at 1.85 to 1.95 Å and 1 Si at 1.87 Å", "spin_on_each_atom": {"HSE06": 0.087, "DD-PBE0": 0.088, "r²SCAN": 0.087, "PBEsol": 0.081}, "spin_in_its_sphere_in_HSE06": {"s": 0.01, "p": 0.054}, "isotropic_a_MHz": {"HSE06": -92.7, "DD-PBE0": -94.2, "r²SCAN": -97.9, "PBEsol": -87.2}, "core's_part_of_a_in_HSE06_MHz": 8.64, "axial_b_MHz": {"HSE06": -12.6, "DD-PBE0": -12.9, "r²SCAN": -12.7, "PBEsol": -10.8}, "principal_values_in_HSE06_MHz": [-118, -80.4, -79.7], "axis_of_b_in_HSE06": "-0.41 0.84 -0.34", "quadrupole_coupling_eQVzz/h_MHz": {"HSE06": 2.01, "DD-PBE0": 2.03, "r²SCAN": 1.98, "PBEsol": 1.84}, "η_in_HSE06": 0.54}, {"nucleus": "¹⁷O", "count": 3, "place_Å": "0.94 1.41 3.81", "from_the_nearest_atom_with_the_most_spin_Å": 3.0, "neighbours": "4 Al at 1.86 to 1.98 Å", "spin_on_each_atom": {"HSE06": 0.042, "DD-PBE0": 0.042, "r²SCAN": 0.042, "PBEsol": 0.042}, "spin_in_its_sphere_in_HSE06": {"s": 0.004, "p": 0.014}, "isotropic_a_MHz": {"HSE06": -33.8, "DD-PBE0": -33.0, "r²SCAN": -35.9, "PBEsol": -39.8}, "core's_part_of_a_in_HSE06_MHz": 1.97, "axial_b_MHz": {"HSE06": -3.46, "DD-PBE0": -3.54, "r²SCAN": -3.76, "PBEsol": -3.21}, "principal_values_in_HSE06_MHz": [-40.8, -30.4, -30.3], "axis_of_b_in_HSE06": "0.39 0.68 0.63", "quadrupole_coupling_eQVzz/h_MHz": {"HSE06": 2.35, "DD-PBE0": 2.36, "r²SCAN": 2.26, "PBEsol": 2.15}, "η_in_HSE06": 0.42}, {"nucleus": "²⁷Al", "count": 3, "place_Å": "0.01 2.82 0.31", "from_the_nearest_atom_with_the_most_spin_Å": 3.0, "neighbours": "6 O at 1.78 to 1.99 Å", "spin_on_each_atom": {"HSE06": 0.003, "DD-PBE0": 0.002, "r²SCAN": 0.003, "PBEsol": 0.003}, "spin_in_its_sphere_in_HSE06": {"s": 0.001, "p": 0.001}, "isotropic_a_MHz": {"HSE06": 9.25, "DD-PBE0": 8.05, "r²SCAN": 9.99, "PBEsol": 16.3}, "axial_b_MHz": {"HSE06": 0.69, "DD-PBE0": 0.68, "r²SCAN": 0.68, "PBEsol": 0.69}, "principal_values_in_HSE06_MHz": [10.6, 8.76, 8.37], "axis_of_b_in_HSE06": "-0.37 -0.62 0.69", "quadrupole_coupling_eQVzz/h_MHz": {"HSE06": -5.57, "DD-PBE0": -5.62, "r²SCAN": -5.36, "PBEsol": -5.4}, "η_in_HSE06": 0.5}, {"nucleus": "²⁷Al", "count": 3, "place_Å": "2.38 1.37 5.14", "from_the_nearest_atom_with_the_most_spin_Å": 4.69, "neighbours": "6 O at 1.85 to 1.98 Å", "spin_on_each_atom": {"HSE06": 0.002, "DD-PBE0": 0.002, "r²SCAN": 0.002, "PBEsol": 0.003}, "spin_in_its_sphere_in_HSE06": {"s": 0.001, "p": 0.001}, "isotropic_a_MHz": {"HSE06": 7.87, "DD-PBE0": 6.94, "r²SCAN": 8.63, "PBEsol": 13.9}, "axial_b_MHz": {"HSE06": 0.47, "DD-PBE0": 0.46, "r²SCAN": 0.47, "PBEsol": 0.47}, "principal_values_in_HSE06_MHz": [8.8, 7.47, 7.34], "axis_of_b_in_HSE06": "0.72 0.03 0.69", "quadrupole_coupling_eQVzz/h_MHz": {"HSE06": 2.31, "DD-PBE0": 2.34, "r²SCAN": 2.19, "PBEsol": 2.19}, "η_in_HSE06": 0.18}, {"nucleus": "¹⁷O", "count": 3, "place_Å": "3.88 -1.41 1.63", "from_the_nearest_atom_with_the_most_spin_Å": 4.14, "neighbours": "4 Al at 1.83 to 1.99 Å", "spin_on_each_atom": {"HSE06": 0.003, "DD-PBE0": 0.003, "r²SCAN": 0.003, "PBEsol": 0.004}, "spin_in_its_sphere_in_HSE06": {"s": 0.001, "p": 0.002}, "isotropic_a_MHz": {"HSE06": -5.61, "DD-PBE0": -5.16, "r²SCAN": -6.3, "PBEsol": -8.82}, "core's_part_of_a_in_HSE06_MHz": 0.19, "axial_b_MHz": {"HSE06": -0.49, "DD-PBE0": -0.49, "r²SCAN": -0.5, "PBEsol": -0.47}, "principal_values_in_HSE06_MHz": [-6.6, -5.14, -5.11], "axis_of_b_in_HSE06": "0.84 -0.54 0.04", "quadrupole_coupling_eQVzz/h_MHz": {"HSE06": 2.14, "DD-PBE0": 2.14, "r²SCAN": 2.03, "PBEsol": 2.0}, "η_in_HSE06": 0.89}, {"nucleus": "²⁷Al", "count": 3, "place_Å": "-0.01 2.78 2.97", "from_the_nearest_atom_with_the_most_spin_Å": 3.23, "neighbours": "6 O at 1.84 to 1.99 Å", "spin_on_each_atom": {"HSE06": -0.001, "DD-PBE0": -0.001, "r²SCAN": -0.001, "PBEsol": -0.001}, "spin_in_its_sphere_in_HSE06": {"p": -0.001}, "isotropic_a_MHz": {"HSE06": -3.81, "DD-PBE0": -3.84, "r²SCAN": -3.8, "PBEsol": -3.21}, "axial_b_MHz": {"HSE06": 0.54, "DD-PBE0": 0.55, "r²SCAN": 0.53, "PBEsol": 0.5}, "principal_values_in_HSE06_MHz": [-4.41, -4.3, -2.74], "axis_of_b_in_HSE06": "-0.01 0.97 0.26", "quadrupole_coupling_eQVzz/h_MHz": {"HSE06": -3.41, "DD-PBE0": -3.44, "r²SCAN": -3.27, "PBEsol": -3.27}, "η_in_HSE06": 0.61}], "agreement_between_methods": {"about": "Each is against HSE06. The overlap is 1 − Σ|s − s′|/Σ(|s| + |s′|) over all atoms, and is 1 where their spins are the same. The counts and the mean are over the shells above that have a principal value of 5 MHz or more in HSE06, and the mean is of the changes' sizes, in the principal value whose axis lies nearest to that of HSE06's largest.", "DD-PBE0": {"overlap_of_the_atoms'_spins": 0.99, "shells_with_the_same_sign_of_a": "7 of 7", "same_strongest_shell": true, "mean_change_in_the_largest_principal_value_percent": 5}, "r²SCAN": {"overlap_of_the_atoms'_spins": 0.99, "shells_with_the_same_sign_of_a": "7 of 7", "same_strongest_shell": true, "mean_change_in_the_largest_principal_value_percent": 7}, "PBEsol": {"overlap_of_the_atoms'_spins": 0.94, "shells_with_the_same_sign_of_a": "7 of 7", "same_strongest_shell": true, "mean_change_in_the_largest_principal_value_percent": 32}}, "host_crystal": {"space_group": "R-3c", "primitive_cell_Å": ["-4.7596 0.0000 0.0000", "2.3798 -4.1219 0.0000", "-2.3798 1.3740 4.3321"], "supercell_matrix": [[-2, -3, -1], [0, 2, -1], [3, 0, -1]], "nearest_image_Å": 12.7}, "run_times": ["a rough start in PBEsol or PBEsol+U, an HSE06 relaxation, and the couplings in HSE06 and then in the three other methods, in VASP (190 atoms): 3,371 s on 16 vCPUs (Intel Xeon)."]}